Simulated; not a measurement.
{"formula": "Rb3Li2GaMo4O16", "space_group": "I-42d", "property": "band gap", "method": {"name": "HSE06, without phonons or spin–orbit coupling, but for the values that name the coupling", "program": "dft"}, "notes": ["Coordinates of k are in the reciprocal axes of the conventional cell."], "values": {"band_gap_eV": 5.64, "gap_type": "direct", "valence_top_at": "Γ", "conduction_bottom_at": "Γ", "least_direct_gap_eV": 5.64, "band_gap_with_spin_orbit_eV": 5.63}, "structure": {"cell": {"a": 11.818, "c": 11.908}, "sites": [["Rb", "4a", 0, 0, 0], ["Rb", "8d", 0.3634, 0.25, 0.125], ["Li", "8d", 0.8756, 0.25, 0.125], ["Ga", "4b", 0, 0, 0.5], ["Mo", "16e", 0.1048, 0.1427, 0.2699], ["O", "16e", 0.0297, 0.6472, 0.0417], ["O", "16e", 0.0619, 0.6918, 0.4354], ["O", "16e", 0.0754, 0.6005, 0.6608], ["O", "16e", 0.1644, 0.2217, 0.9733]], "relaxed_in": "r²SCAN", "starting_structure": "a measured one from the Crystallography Open Database"}, "ground_state": {"method": "r²SCAN", "program": "dft", "energy_above_hull_meV_per_atom": 9, "band_gap_eV": 4.54, "magnetic_order": "none"}, "notes_on_the_results": {"notes": ["The valence bands are as high at the zone-boundary point k = (0.5, 0.5, 0), to within 0.01 eV.", "The gap with spin–orbit coupling is HSE06's, less the 0.01 eV that the coupling takes from the gap in r²SCAN on this structure."], "on_the_method": {"known_error": "In our tests on 35 oxides of early transition metals to which it gave over 4 eV, HSE06's gap was always wider than the measured one, mostly an edge of absorption, by 1.0 eV on average."}}, "run_times": {"this_property": ["HSE06 single point with band energies (52 atoms, 2×2×2 k-mesh, bands at 1 k-point): 32 s on 32 vCPUs (AMD EPYC).", "r²SCAN+SOC single point with band energies (52 atoms, 16 k-points, with a search for the band edges over many further k-points): 3.5 min on 16 vCPUs (AMD EPYC).", "Together these used 73 vCPU-minutes.", "Of these, the runs added for a study of the band edges with spin–orbit coupling (methods run: r²SCAN+SOC) used 56 vCPU-minutes.", "A calculation may also rest on runs that weren't added for it."]}}